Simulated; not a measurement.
{"formula": "TiOCl", "space_group": "Pmmn", "property": "pair of antisites", "of": {"defect": "Cl and O on each other's sites", "charge": 0}, "method": {"name": "r²SCAN+U+rVV10 (U = 1.4 eV on Ti) supercell, relaxed in a fixed cell", "program": "dft", "known_error": "It wasn't checked against measurement; in our tests larger cells changed it by up to 0.52 eV, and may change it by more where the two atoms aren't neighbours or leave their sites."}, "notes": ["Two nearby atoms of unlike elements, from among Cl and O, were exchanged in an antiferromagnetic supercell of 72 atoms that repeats every 10.5 Å, and all atoms were relaxed in the fixed cell.", "Only the neutral defect was calculated, though in a crystal with a gap a charged one may cost less.", "The remaining notes are on the crystal's structure and ground state.", "r²SCAN+U+rVV10 can choose the wrong magnetic order, or give one to a crystal that really has none.", "A U can give moments to a compound with one d electron that really has none, as it does the metal SrVO₃, and VO₂, whose ions really pair."], "caution": "Some of these results are doubtful; see the notes after them.", "values": {"energy_to_exchange_two_nearby_atoms_eV": 2.46}, "structure": {"origin_choice": 2, "cell": {"a": 3.414, "b": 3.774, "c": 7.973}, "sites": [["Ti", "2a", 0.25, 0.25, 0.1204], ["O", "2b", 0.25, 0.75, 0.0549], ["Cl", "2b", 0.25, 0.75, 0.6654]], "relaxed_in": "r²SCAN+U+rVV10 (U = 1.4 eV on Ti)", "starting_structure": "a measured one from the Crystallography Open Database"}, "ground_state": {"method": "r²SCAN+U+rVV10", "program": "dft", "energy_above_hull_meV_per_atom": 0, "magnetic_order": "antiferromagnetic"}, "notes_on_the_results": {"notes": ["Those differ slightly, which adds to the error of any difference between the runs, and can by itself fail a check.", "The cheapest pair is Cl–O (3.38 Å), whose exchange takes 2.46 eV.", "The mean distance to the atoms that were nearest to each site goes from 2.42 to 1.82 Å with O on Cl's site (2 Ti) and from 1.96 to 2.54 Å with Cl on O's site (2 Ti, which end at 2.45 to 2.63 Å). The distances that shorten by 0.4 Å or more, to under 3.6 Å, are 1 O–Ti from 2.42 to 1.76 Å, 1 O–Ti from 2.41 to 1.88 Å, 1 Ti–Ti from 3.77 to 3.20 Å, 1 Cl–Ti from 4.48 to 2.86 Å, 1 Cl–Ti from 4.74 to 3.38 Å, 1 Cl–O from 3.77 to 3.20 Å and 2 more, which may include new bonds. One Ti atom moves by 1.5 Å.", "The crystal's gap in r²SCAN+U+rVV10 is 1.39 eV, and the swap leaves 1.0 electrons in it, about 0.4 eV above the valence band.", "With a U, electrons can settle in several states. Those beside the swap weren't fully searched, and no start moved an electron between atoms, so a lower state may have been missed.", "A learned potential (PET-OMat) gave DFT its first guesses, and found no other low minimum by pushing the atoms around this pair, leaving aside any in which it goes back. Also relaxed: Cl–O (3.11 Å) from its first guess, 1.05 eV higher; Cl–O (3.11 Å) from a pushed guess, 1.22 eV higher. The relaxation kept any symmetry that the pair has, which may be all that stops its atoms from going back."]}, "run_times": {"this_property": ["The learned potential PET-OMat, relaxations of a supercell with an antisite pair (72 atoms, 2 defect positions): 98 s on 16 vCPUs (AMD EPYC).", "r²SCAN+U+rVV10 relaxation in a fixed cell, 2 runs (72 atoms, 6 k-points, spin-polarised): 2.0 min (5 steps) and 14 min (21 steps) on 16 vCPUs (Intel Xeon).", "r²SCAN+U+rVV10 relaxation in a fixed cell, 2 runs (72 atoms, 6 k-points, spin-polarised): 20 min (12 steps) and 64 min (15 steps) on 16 vCPUs.", "r²SCAN+U+rVV10 single point, 5 runs (spin-polarised): from 14 s (12 atoms, 96 k-points) to 2.8 min (72 atoms, 16 k-points) on 16 vCPUs (Intel Xeon), summing to 9.5 min.", "r²SCAN+U+rVV10 single point (12 atoms, 36 k-points, spin-polarised): 21 s on 4 vCPUs (Intel Xeon).", "Together these used 30 vCPU-hours.", "Its runs, timed or not, include those on the perfect crystal."]}}